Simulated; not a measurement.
{"formula": "Mg5Zn2Al", "space_group": "P6_3/mmc", "property": "relaxed structure and formation energy", "method": {"name": "r²SCAN", "program": "dft", "known_error": "On alloys and other crystals with few anions or none in our tests, it missed measured formation enthalpies by 0.05 eV per atom and volumes by 1.5% on average. Its competing phases and elements may have used any of our builds. Put on one zero, their energies agreed within 0.13 meV per atom in nine of ten, but about one magnetic run in fifty ended in another state."}, "notes": ["A learned potential took the relaxation's first steps, and DFT finished it. No distortion of lower symmetry was looked for, except any that an order of spins or orbitals brings, so the crystal may be unstable against one.", "The hull is built from a list of measured and predicted phases of these elements, in the same method. Most of those were relaxed by a learned potential and then loosely by DFT, which in a few left the potential's cell as it was.", "The states at the Fermi level are averaged over about 0.1 eV.", "A label such as Mg1 counts that element's sites, in the structure's order.", "The formation energy is relative to hcp Mg, hcp Zn and fcc Al.", "Our list of phases has no other structure of this formula, so none was compared."], "values": {"formation_energy_eV_per_atom": 0.017, "energy_above_hull_meV_per_atom": 88, "cohesive_energy_eV_per_atom": 1.87, "band_gap_eV": 0.0, "states_at_fermi_level_per_eV_per_atom": 0.29, "unenhanced_sommerfeld_coefficient_mJ_per_K2_per_mol_of_atoms": 0.68, "density_g_per_cm3": 2.82, "volume_Å3_per_atom": 20.52, "magnetic_order": "none", "dimensions_of_bonding": 3, "is_polar": false, "nearest_neighbours_Å": {"Zn–Al": 2.53, "Mg–Al": 2.69, "Mg–Zn": 2.73}, "neighbours": {"Mg1": "3 Al at 2.69 Å and 8 Mg (6 at 3.17 and 2 at 3.50 Å)", "Mg2": "3 Zn at 2.82 Å, 3 Al at 3.17 Å and 7 Mg (3 at 3.17, 3 at 3.24 and 1 at 3.35 Å)", "Mg3": "4 Zn (1 at 2.73 and 3 at 2.86 Å) and 7 Mg (3 at 3.21, 3 at 3.24 and 1 at 3.50 Å)", "Zn": "1 Al at 2.53 Å and 7 Mg (1 at 2.73, 3 at 2.82 and 3 at 2.86 Å)", "Al": "2 Zn at 2.53 Å and 9 Mg (3 at 2.69 and 6 at 3.17 Å)"}, "lowest_mixture_of_other_formulas": [{"formula": "Mg3Zn2Al", "space_group": "Fd-3m", "share_of_atoms": 0.75, "formation_energy_eV_per_atom": -0.094, "structure_is_by_analogy": true}, {"formula": "Mg", "share_of_atoms": 0.25}], "energy_above_that_mixture_meV_per_atom": 88}, "structure": {"cell": {"a": 4.654, "c": 17.504}, "sites": [["Mg", "2c", "1/3", "2/3", 0.25], ["Mg", "4e", 0, 0, 0.1542], ["Mg", "4f", "1/3", "2/3", 0.0503], ["Zn", "4f", "1/3", "2/3", 0.6054], ["Al", "2d", "1/3", "2/3", 0.75]], "relaxed_in": "r²SCAN", "before_relaxation": {"source": "a calculated one from the Alexandria database", "space_group": "P6_3/mmc", "cell": {"a": 4.732, "c": 17.445}, "sites": [["Mg", "2c", "1/3", "2/3", 0.25], ["Mg", "4e", 0, 0, 0.1556], ["Mg", "4f", "1/3", "2/3", 0.0517], ["Zn", "4f", "1/3", "2/3", 0.6049], ["Al", "2d", "1/3", "2/3", 0.75]]}}, "notes_on_the_results": {"notes": ["No moments survive from a start with parallel spins."]}, "run_times": {"relaxation_and_ground_state": ["The learned potential PET-MAD, first guess at the structure, which DFT may not use (16 atoms): 11 s on 4 vCPUs (AMD EPYC).", "r²SCAN single point, 4 runs (16 atoms): from 8 s (128 k-points, light settings) to 18 s (363 k-points) on 4 vCPUs, summing to 53 s.", "r²SCAN relaxation, 2 runs (16 atoms, 5 steps): 10 s (363 k-points) and 15 s (192 k-points) on 16 vCPUs.", "r²SCAN single point with band energies (16 atoms, 243 k-points, bands at 78 k-points): 10 s on 16 vCPUs (AMD EPYC).", "Together these used 14 vCPU-minutes."]}}